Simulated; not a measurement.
{"film": "amorphous Ga–Zn oxide (Ga:Zn = 1:1)", "defect": "an oxygen vacancy", "method": "Plane-wave PAW DFT in VASP 6.6.1, with the potentials In_d, Ga_d_GW, Zn, O and H, at 450 eV, in a periodic amorphous cell of about 72 metal atoms, made self-consistent at the one k-point (¼, ¼, ¼). Each run begins with a rough one in PBEsol, which in a charged cell gives a BRMIX warning, as it starts from neutral atoms. Every run is a single point at a structure that r²SCAN relaxed in our DFT code, in a cell that a learned potential had quenched. A defect's structure is a minimum from a search about one site. It needn't be the lowest there, nor its charge the stable one. The cell has one defect for about 100 O, and a uniform background cancels any charge. Its O are matched to the perfect film's by the least movement, which also names any vacant site, and a distance from the defect is from the nearest of that site and its H. r²SCAN and LAK are meta-GGAs, and HSE06 is a screened hybrid. A quadrupole coupling, as NMR sees it, is C_Q = eQV_zz/h, where V_zz is the largest principal value in size of the electric field gradient at the nucleus, with the atoms at rest and no spin. η is that tensor's asymmetry, from 0 to 1, and near 1 the sign of C_Q means little. Q is 2.85783 for ²H, −25.58 for ¹⁷O, 772 for ¹¹⁵In, 107 for ⁷¹Ga and 122 for ⁶⁷Zn, in mb (Pyykkö, Mol. Phys. 116, 1328, 2018), the last good to 8%. The cores are frozen, so their polarisation is left out. The atoms described are any H, any hydroxyl's O, the nearest metal to any H on metal and, where electrons are trapped, the nearby metal or pair of metals whose spheres gain most s electrons in r²SCAN. Beside an H, those must also match the metals that hold the electrons in our DFT code. If that leaves no O or no metal, the most changed one is added, which is that within 4 Å whose 1s level the defect moves most, up or down. In, Ga and Zn count as bonded to O within 2.65, 2.35 and 2.5 Å, and to H within 2.45, 2.2 and 2.25, and H to O within 1.3.", "film's_making": "The film is modelled by 8 cubic, periodic and stoichiometric cells of 162 atoms, with no surface and no hydrogen of their own. A learned potential cooled each from a melt, at 10 K/ps from 1,900 to 700 K, at no pressure. r²SCAN relaxed the cells to zero pressure, though a cube keeps a shear stress of about 1 GPa, and aged them: it put a vacancy (neutral, and +2) or a proton at each O, or a hydride beside each metal atom, relaxed, undid that and relaxed again, and kept any form that was over 0.04 eV lower with no O–O or metal–metal bond. A wider search can still find lower ones. A sputtered or ALD film isn't made so, and its structure may differ.", "known_errors": "Against PySCF's r²SCAN with all electrons in 11 small molecules, the gradients at In, Ga and Zn were on average 10 to 12% too small with the usual potentials, and 2 to 4% with semicore ones, which free the next s and p shells. With either they were about 4% too small at O, and 3% too large at H. In four cells of amorphous InGaZnO₄, semicore potentials raised In's by 10%, Ga's by 9% and Zn's by 4%. No value here is corrected for that. In five defects' cells with the usual potentials, a cutoff of 600 eV or four k-points moved an element's in r²SCAN by under 1% on average. No larger cell was tried, and no second code has repeated a film.", "lab_check": "Against seven measured couplings of Zn, Ga and O in crystalline oxides and hydroxides, r²SCAN's median miss was 20%, which misses our bar of 15%, LAK's 20% and HSE06's 18%. r²SCAN's were 20 to 26% too small at three Ga, 43% at the one Zn, and up to 17% too large at three O. With semicore potentials, which we tried afterwards, its median miss was 18%. We found none at In or H, or in a film.", "series": "Quadrupole couplings: oxygen vacancies in amorphous Ga–Zn oxide (Ga:Zn = 1:1)", "cell": {"name": "cell 5, site 79", "atoms_with_no_defect": "Ga36 Zn36 O90", "side_Å": 12.7, "film's_density_g/cm³": 5.17}, "charge": "0", "metals_about_the_vacant_site_in_the_perfect_film": "Ga3", "atoms_within_4_Å_of_the_defect_or_described_below,_by_their_numbers_in_this_cell,_xyz_in_Å": "the vacant site: 0.00 0.00 0.00; Ga 15: 0.48 -0.88 -1.23; Ga 32: -1.67 0.04 0.01; Ga 10: 1.20 2.06 0.28; O 93: 0.95 1.09 2.17; O 125: 0.67 2.11 -1.48; O 159: 2.34 -0.35 -1.25; O 144: -2.30 0.93 1.55; O 140: -2.31 1.21 -1.34; Zn 61: -0.82 1.41 -2.54; O 124: 0.01 -0.41 -3.03; O 81: 0.55 -2.73 -1.48; O 85: -3.15 -1.15 -0.43; Zn 64: 0.41 -0.48 3.35; O 115: 0.07 3.29 1.04; O 83: -2.35 -1.89 2.00; Zn 41: 3.58 -0.83 0.28; O 129: 2.98 2.08 0.61; Ga 33: 0.06 2.70 2.79; O 113: 2.92 -2.55 0.76", "nuclei": [{"nucleus": "¹⁷O of atom 93", "is": "the most changed O within 4 Å", "neighbours_(and_how_many_O_each_metal_has)": "Ga at 1.94 Å (4 O), Zn at 2.01 Å (4 O), Zn at 2.04 Å (4 O), Ga at 2.14 Å (4 O)", "from_the_defect_Å": 2.61, "in_the_perfect_film": "Ga at 1.88 Å (4 O), Zn at 1.94 Å (4 O), Zn at 1.95 Å (4 O), Ga at 2.32 Å (5 O)", "moved_from_there_Å": 0.29, "in_the_perfect_film_in_r²SCAN": {"C_Q_MHz": 2.6, "η": 0.95}, "C_Q_MHz": {"r²SCAN": 1.51, "LAK": 1.44, "HSE06": 1.57}, "η": {"r²SCAN": 0.29, "LAK": 0.32, "HSE06": 0.3}}, {"nucleus": "⁷¹Ga of atom 32", "is": "a metal with a share of the trapped electrons", "neighbours": "O at 1.89, 1.89 and 1.95 Å; nearest metal Ga at 2.64 Å", "from_the_defect_Å": 1.67, "in_the_perfect_film": "O at 1.82, 1.85, 1.88 and 1.90 Å; nearest metal Ga at 2.93 Å", "moved_from_there_Å": 0.28, "s_electrons_gained_in_r²SCAN": 0.08, "in_the_perfect_film_in_r²SCAN": {"C_Q_MHz": 10.9, "η": 0.68}, "C_Q_MHz": {"r²SCAN": -16.4, "LAK": -17.6, "HSE06": -17.0}, "η": {"r²SCAN": 0.56, "LAK": 0.53, "HSE06": 0.57}}, {"nucleus": "⁷¹Ga of atom 15", "is": "a metal with a share of the trapped electrons", "neighbours": "O at 1.87, 1.92 and 1.93 Å; nearest metal Ga at 2.64 Å", "from_the_defect_Å": 1.58, "in_the_perfect_film": "O at 1.82, 1.84, 1.86 and 1.88 Å; nearest metal Zn at 3.00 Å", "moved_from_there_Å": 0.37, "s_electrons_gained_in_r²SCAN": 0.08, "in_the_perfect_film_in_r²SCAN": {"C_Q_MHz": -9.1, "η": 0.53}, "C_Q_MHz": {"r²SCAN": -13.7, "LAK": -14.9, "HSE06": -14.5}, "η": {"r²SCAN": 0.63, "LAK": 0.59, "HSE06": 0.61}}], "other_atoms_within_4_Å": {"columns": "the atom (and its neighbours), its distance from the defect in Å, C_Q in MHz in the perfect film in r²SCAN, the same here in r²SCAN, LAK and HSE06, and η here in r²SCAN", "rows": ["Ga 10 (4 O, was 5 O) 2.40 12.6 38.8 39.1 40.2 0.42", "O 125 (Ga2Zn) 2.67 5.53 6.78 6.42 6.94 0.55", "O 159 (Ga2Zn) 2.67 5.80 5.93 5.61 6.10 0.81", "O 144 (Ga2Zn) 2.92 4.75 -5.16 -4.89 -5.35 0.97", "O 140 (Ga2Zn2, was GaZn2) 2.93 2.80 -2.04 -1.98 -2.05 0.71", "Zn 61 (4 O) 3.02 22.7 19.8 20.0 20.1 0.32", "O 124 (GaZn3) 3.05 3.78 3.39 3.14 3.54 0.41", "O 81 (GaZn2) 3.15 5.27 4.89 4.58 5.07 0.43", "O 85 (Ga3) 3.38 5.17 5.23 4.86 5.45 0.47", "Zn 64 (4 O) 3.41 32.4 28.6 29.2 29.0 0.29", "O 115 (Ga2Zn) 3.45 4.89 4.80 4.44 5.01 0.03", "O 83 (Ga2Zn) 3.62 -2.99 -3.25 -3.04 -3.40 0.17", "Zn 41 (4 O) 3.68 -22.7 28.4 29.1 28.8 0.95", "O 129 (GaZn2) 3.68 -4.35 -4.35 -4.09 -4.52 0.56", "Ga 33 (4 O) 3.88 22.9 22.4 22.5 23.3 0.58", "O 113 (GaZn2) 3.95 5.03 4.79 4.39 4.97 0.05"]}, "run_times": ["r²SCAN ground state, with core levels and field gradients, in VASP, 2 runs (161 to 162 atoms): 520 to 818 s each on 16 vCPUs (AMD EPYC, Intel Xeon).", "LAK ground state, with core levels and field gradients, in VASP (161 atoms): 654 s on 16 vCPUs (Intel Xeon).", "HSE06 ground state, with core levels and field gradients, in VASP (161 atoms): 2,881 s on 16 vCPUs (AMD EPYC)."]}